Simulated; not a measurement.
{"step": "Ti(Cp)* + H* → Ti* + CpH*", "abbreviations": {"CpH": "cyclopentadiene, C5H6", "Cp": "cyclopentadienyl, C5H5"}, "face": "TiSi(210)", "about": "Part of a network of reactions for the thermal atomic layer deposition of TiSi on itself. The slab was cut from the crystal at rev-vdW-DF2's lattice (a = 6.520, b = 3.632, c = 4.994 Å), and is 8.2 Å thick, with its lowest 56% of atoms held and Si outermost. In rev-vdW-DF2 it had the lowest surface energy of 38 endings of 9 low-index faces that aren't polar, each in its smallest cell, at chemical potentials midway between those of the film's equilibria with its two neighbouring solids. In rev-vdW-DF2's tests of this slab with Cl, CO and an adatom, a finer k-mesh than the energies' moved an energy of adsorption by up to 0.005 eV (0.3%), a wider cell (where the site was the same) by 0.006 eV (0.4%), and more held layers by 0.03 eV (1.6%), where the percentages are of those energies' mean size.", "method": "Plane-wave PAW DFT in our DFT code. rev-vdW-DF2 made the structures and vibrations, from starts that learned potentials proposed, and r²SCAN+rVV10, optB88-vdW and RPBE are single points on those structures. optB88-vdW is close kin to rev-vdW-DF2, so their agreement shows little, and RPBE has no dispersion, so it binds large fragments too weakly. A star marks what is adsorbed. Each fragment is alone in its cell on a clean face, where a film that grows is crowded and rough. Energies are electronic, with no zero-point energy unless they say so. The slab is Ti32Si32, with its lowest 36 atoms held, in a cell of 0.97 nm² by 25 Å, with a dipole correction. Its k-mesh is 2×2 shifted for structures and 3×3 shifted for energies, which are extrapolated from a Gaussian smearing of 0.2 eV. Each energy had a search for lower electronic states. rev-vdW-DF2's also tested for a magnet, and the other methods have spin only where it found one. Wavenumbers are with the slab held still, so by the reduced mass the stretch of a bond to one of its atoms is too low, by up to about half where that atom is much the lighter. Reactants and products are each at their lowest found, and apart, from runs that aren't among those timed here. Atoms count as bonded within 1.22 times the sum of their covalent radii plus 0.1 Å, and hollows of different stacking aren't told apart.", "search": "The learned potential PET-MAD began 64 scans, and refined the lowest, which it also tried at 24 other places. Another learned potential climbed from 32 copies of the lowest tops. DFT tried 2 of the lowest paths, and a lower one may exist. Moves between sites and conformers are taken to be faster than the step. One calculator jumped between all these structures, which is the likely cause of any warning on its trajectory's energy.", "known_errors": ["Against 15 barriers of small molecules on Ru, Rh, Ir and NiAl, derived from measurements (three are those of functionals that match molecular beams, one of them RPBE), the mean absolute error was 0.41 eV (46% of the mean size) in rev-vdW-DF2, 0.50 (55%) in r²SCAN+rVV10, 0.35 (39%) in optB88-vdW and 0.16 (18%) in RPBE. On average rev-vdW-DF2 put the 7 from the gas 0.56 eV (77%) too low, the 5 splittings on the surface 0.29 eV (31%) too low and the 3 recombinations 0.28 eV (22%) too high. In rev-vdW-DF2, 29 differences between them of over 0.2 eV (0.87 on average) were 58% off, and 86% had the right sign. So rev-vdW-DF2 missed our pass mark (0.2 eV and 25%, with differences under 50% off and 85% right in sign). RPBE met it. Trends between faces are barely tested. No measured case had a halogen, a precursor or a large ligand, or was on Mo or a silicide.", "In all 26 whole reactions that were checked against tabulated enthalpies (of metal halides, carbonyls and RuO₄), all four methods put the way from the gaseous precursor to the film too far uphill, by a mean 1.6 to 1.9 eV a molecule (47% to 57% of the mean size). Their spread doesn't show this error, and how it's shared among the steps is unknown.", "A random 162 steps were searched again on PET-MAD alone, about three times as hard and from another seed. In rev-vdW-DF2 its top was over 0.1 eV lower (about 14% of a typical barrier) in 24, and that much higher in 11. Only 10 of the lower ones were converged saddles that lead to the products, and those were at most 0.5 eV lower.", "As a test of the program alone, VASP made r²SCAN+rVV10 single points on the same structures for 1099 steps of smaller fragments without spin. Its barriers differed from our DFT code's by a mean 0.004 eV (0.6% of their mean size), and by at most 0.03."], "outcome": "On the lowest proposed path DFT couldn't converge this step's saddle, so the barrier is only an estimate, which may be too high or too low. The top is no stationary point: DFT relaxed it with its reacting coordinates held where PET-MAD's path was highest, and with springs on any other bond within the adsorbate that was about to part. Its distances from the slab were held too, as a first relaxation slid away from that point or was otherwise unsound. ", "reaction_energy_eV": {"rev-vdW-DF2": 2.18, "r²SCAN+rVV10": 2.37, "optB88-vdW": 2.19, "RPBE": 2.44, "range": "0.26 eV, 11% of their mean size (0.19 eV without RPBE)", "signs": "agree"}, "in_rev-vdW-DF2": {"apart": {"Ti(Cp)*": "Ti to 2 Si and 3 Ti", "H*": "H to 1 Si and 2 Ti", "Ti*": "Ti to 3 Si and 2 Ti", "CpH*": "C to 1 Ti (×2); C to 2 Ti; C to 1 Si and 1 Ti"}, "at_the_top": {"bonds_to_the_slab_Å": {"Ti1–Ti(s)": [2.37, 2.8], "Ti1–Si(s)": [2.67, 2.69], "C8–Ti(s)": [2.52]}, "own_bonds_Å": {"C2–C4": 1.5, "C4–C6": 1.51, "C6–C8": 1.39, "C2–C10": 1.37, "C8–C10": 1.45}, "bader_charge_e": 0.44, "bader_charges_e": {"Ti1": 0.69, "C2": -0.12, "C4": 0.01, "C6": -0.13, "C8": -0.16, "C10": -0.03}, "work_function_eV": {"clean": 4.59, "with_it": 3.6}, "d_band_centre_of_the_bonded_atoms_when_clean_eV": 1.03, "moment_of_the_cell_μB": 1.95, "largest_move_of_a_slab_atom_Å": 0.22, "wavenumbers_cm-1": "18i 48 56 74 96 113 161 196 220 329 508 651 665 756 790 811 839 888 915 946 1016 1055 1067 1075 1219 1254 1333 1356 1402 1492 2880 2894 3035 3076 3115 3136"}}, "notes_on_the_results": {"doubts": ["The minimum just before the top, with the reactants side by side, lies 0.45 eV below them apart, so the barrier from there is that much higher."]}, "run_times": ["a search for a fragment's poses with the learned potential PET-MAD (75 atoms): 870 s on 16 vCPUs (Intel Xeon).", "a search for a step's saddles with the learned potential PET-MAD (76 atoms): 3,560 s on 16 vCPUs (AMD EPYC).", "rev-vdW-DF2 search for a saddle and its ends in our DFT code, with the learned potential PET-MAD choosing the steps (76 atoms): 3,648 s on 16 vCPUs (Intel Xeon).", "rev-vdW-DF2 relaxation of a slab in our DFT code (64 atoms): 52 s on 16 vCPUs (Intel Xeon).", "rev-vdW-DF2 single point on a slab in our DFT code, with a search for lower electronic states, 3 runs (64 to 76 atoms): 60 to 227 s each on 16 vCPUs (AMD EPYC, Intel Xeon).", "r²SCAN+rVV10 single point on a slab in our DFT code, with a search for lower electronic states, 2 runs (64 to 76 atoms): 346 to 388 s each on 16 vCPUs (Intel Xeon).", "optB88-vdW single point on a slab in our DFT code, with a search for lower electronic states, 2 runs (64 to 76 atoms): 72 to 223 s each on 16 vCPUs (Intel Xeon).", "RPBE single point on a slab in our DFT code, with a search for lower electronic states, 2 runs (64 to 76 atoms): 32 to 100 s each on 16 vCPUs (AMD EPYC, Intel Xeon).", "searches for saddles and their ends with a learned potential, and not DFT (76 atoms): 50 s on one shared H100.", "rev-vdW-DF2 relaxation of a held top in our DFT code, with the learned potential PET-MAD choosing the steps (76 atoms): 100 s on 16 vCPUs (AMD EPYC).", "rev-vdW-DF2 force constants of an adsorbate by finite differences in our DFT code, 2 runs (76 atoms): 1,400 to 1,825 s each on 16 vCPUs (Intel Xeon)."]}